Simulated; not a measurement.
{"formula": "Sr2InAl3", "space_group": "Cm", "property": "plasma frequency and Fermi velocity", "method": {"name": "r²SCAN", "program": "The DFT code and BoltzTraP2 26.3.1", "known_error": "In our tests on 28 metals, its plasma frequencies missed the measured ones by 13% in the median and were mostly too high, most of all in the magnets Fe and FeSn, at 1.7 and 2.6 times the measured."}, "notes": ["BoltzTraP2 interpolated the bands from 2684 irreducible k-points. The sums over the Fermi surface are at 300 K, without spin–orbit coupling. The plasma frequency is Drude's, unscreened. All electrons are taken to have one mean free path λ, which isn't calculated. Correlations that make electrons heavier are left out."], "values": {"plasma_frequency_eV": 2.48, "rms_fermi_velocity_1e5_m_per_s": 5.63, "resistivity_times_mean_free_path_1e-16_ohm_m2": 49.1, "lowest_plasma_frequency_eV": 1.93, "highest_plasma_frequency_eV": 3.09, "resistivity_times_mean_free_path_along_best_axis_1e-16_ohm_m2": 34.1, "resistivity_times_mean_free_path_along_worst_axis_1e-16_ohm_m2": 75.1}, "structure": {"cell": {"a": 11.321, "b": 4.865, "c": 7.996, "beta": 134.38}, "sites": [["Sr", "2a", 0, 0, 0], ["Sr", "2a", 0.0962, 0, 0.5968], ["In", "2a", 0.3888, 0, 0.5771], ["Al", "2a", 0.388, 0, 0.2001], ["Al", "2a", 0.7017, 0, 0.3827], ["Al", "2a", 0.7169, 0, 0.0422]], "relaxed_in": "r²SCAN", "starting_structure": "a calculated one from the Materials Project"}, "ground_state": {"method": "r²SCAN", "program": "dft", "energy_above_hull_meV_per_atom": 9, "magnetic_order": "none"}, "notes_on_the_results": {"notes": ["The plasma frequency is 3.09 eV along b, 2.28 at 7° from the normal to the bc plane and 1.93 at 7° from c, with a root mean square of 2.48. On their own k-mesh, these sums have 0.20 states per eV and atom at the Fermi level.", "The resistivity times λ is 34.1 × 10⁻¹⁶ Ω m² along b, 54.1 at 6° from the normal to the bc plane and 75.1 at 6° from c, with a harmonic mean of 49.1."]}, "run_times": {"this_property": ["r²SCAN single point with band energies, 4 runs (6 atoms, 300 k-points): from 17 s (bands at 143 k-points) to 59 s (bands at 320 k-points) on 4 vCPUs, summing to 2.5 min.", "r²SCAN single point with band energies, 3 runs (6 atoms, 300 k-points): from 15 s (bands at 1,020 k-points) to 37 s (bands at 2,684 k-points) on 16 vCPUs (AMD EPYC), summing to 71 s.", "BoltzTraP2, band interpolation and Boltzmann transport, 4 runs (6 atoms): from 4 s (4 bands, 143 irreducible k-points) to 32 s (5 bands, 2,684 irreducible k-points) on 4 vCPUs (Intel Xeon), summing to 47 s.", "Together these used 32 vCPU-minutes."]}}